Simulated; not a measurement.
{"title": "an adsorbed AuF₂ taking F from the terrace, and leaving as AuF₃, on Au(111) with 1 F on the cell's terrace", "sort": "a metal adatom's uptake of a ligand, and its desorption", "process": "chemical etching, by neutral molecules or atoms in a vacuum, with no ions, light or solvent", "equation": "*AuF₂ + *F → AuF₃(g)", "notation": "A star marks an atom or group that is bound to the metal, and (g) one molecule in the gas. The adatom is written with every ligand that touches it, whether or not that also touches the terrace.", "surface": "Au(111), with one Au adatom as *AuF₂, and 1 further F on the terrace in each cell (0.9 per nm²). A learned potential relaxed 204 arrangements, and DFT 3 of the lowest that have just those ligands on the adatom, a further F near it and a whole terrace. The lowest that kept those ligands and the terrace in DFT is used, and another form may be lower.", "series": [{"series": "A metal's adatom takes a ligand from the terrace and desorbs (the element that it takes: F; the atoms of that element that it already has: 2; its other ligands, which are O atoms: 0; the atoms of that element on the cell's terrace: 1)", "what_changes": "the metal and its face", "here": "Au on Au(111)"}, {"series": "A metal's adatom takes a ligand from the terrace and desorbs (the metal and its face: Au on Au(111); the atoms of that element that it already has: 2; its other ligands, which are O atoms: 0; the atoms of that element on the cell's terrace: 1)", "what_changes": "the element that it takes", "here": "F"}, {"series": "A metal's adatom takes a ligand from the terrace and desorbs (the metal and its face: Au on Au(111); the element that it takes: F; its other ligands, which are O atoms: 0; the atoms of that element on the cell's terrace: 1)", "what_changes": "the atoms of that element that it already has", "here": 2}, {"series": "A metal's adatom takes a ligand from the terrace and desorbs (the metal and its face: Au on Au(111); the element that it takes: F; the atoms of that element that it already has: 2; its other ligands, which are O atoms: 0)", "what_changes": "the atoms of that element on the cell's terrace", "here": 1}], "method": {"slab": "The slab was cut from the bulk crystal, with 4 atomic layers. The lowest 2 are held at the bulk's places. For this record DFT relaxed all but the 32 held atoms of the slab's 68 (Au₆₅F₃), in a periodic cell of 11.60 by 11.60 Å at 120° (1.16 nm²) that is 25 Å high.", "dft": "Plane-wave PAW DFT, with a cutoff of 570 eV (around which the plane waves fade out), a 4×4 mesh of k-points shifted from Γ by 0.5 and 0.5 of a step, Gaussian smearing of 0.2 eV and a dipole correction. Each gas is one molecule in a box, at the same cutoff. Structures were converged on r²SCAN+rVV10's own forces, to 0.03 eV/Å unless a doubt says otherwise, by our optimiser, in which a learned potential only chooses the next point. Each energy is then a single point with a search for lower electronic states, magnetic ones included. The values in rev-vdW-DF2 and RPBE are such single points on r²SCAN+rVV10's structures, and not those methods' own minima or saddles. RPBE has no dispersion term, so can put a state that dispersion binds, as it does a large adsorbed molecule, far too high.", "search": "Paths were searched with the potential PET-MAD (PET-MAD-S 1.6, learned from r²SCAN without spin), with D3(BJ) added. From 2 choices of reacting atoms it relaxed 95 poses with the bonds half made, tried to climb from 3 of them to saddles, and drove the bonds from 10 other starts, and found 13 paths, repeats included. The choices were of these sorts: with F pulled along the terrace; with F pulled off the terrace. 3 of the lowest paths were then tried in DFT. The record gives the lowest, preferring those without side reactions. Each saddle has a negative curvature in DFT, and was followed down on both sides. A lower path, or another reaction altogether, may exist. Beside those counts, a second search from 22 new starts, with another learned potential, offered DFT one further path. A further search with the first potential set a terrace's F down all around the group, and pulled it in from 3 places where it came to rest. That gave no path, or none that looked clearly better, for DFT to follow. Lastly, a learned potential tried 268 hops, turns and uptakes, in search of a lower route, with any minima that the terrace's symmetry or an exchange of like atoms relates taken as one. That gave none.", "zero_point_terms": "They are harmonic, from the vibrations of 8 atoms at and around the reacting bonds, with all the others held.", "warnings": "The optimiser's points go through the program's interface for dynamics, which can warn of a trajectory's energy whenever the search jumps to an unrelated structure. A real change of electronic state at a given structure shows against its single point, and is then listed as a doubt."}, "known_errors": ["This sort of step hasn't been checked against measurements. In a related check of 14 measured bonds of H, O, Cl and I atoms to metals, r²SCAN+rVV10 overbound by a mean 12% (28% in the four with a halogen), where RPBE erred by 5%.", "In 25 such steps whose site and path were searched again, from other seeds and harder, the barrier moved by a mean 0.09 eV (16%). It fell by 0.1 to 0.2 eV in four, and rose by 0.1 to 0.5 eV in six. ", "Energies are electronic ones, extrapolated to no smearing, with no zero-point, thermal or entropy terms and no spin–orbit coupling. They hold for this slab and coverage, and the slab's size wasn't varied for this case.", "The adatom stands for one that a step edge, an ion or earlier etching has supplied, and the cost of making it isn't included. Real metals often etch through a thicker reacted layer, or as dimers and trimers, which weren't calculated."], "doubts": ["The slab lacks the real face's herringbone reconstruction."], "reacting_bonds": {"mechanism_searched": "The adatom binds one more F, which may also stay bound to the terrace. The path ends at the adsorbed AuF₃, if that has a minimum, and the desorption is then given only as an energy.", "bonds_to_form": ["Au65–F68"], "bonds_free_to_break_or_stay": ["Au64–F68"]}, "outcome": "One saddle was found on the path. The step's largest rise is from the surface before the step to the products apart. At the path's end the new ligand is clear of the terrace.", "values": [{"quantity": "barrier", "definition": "The energy of the saddle less that of the surface before the step.", "eV": {"r²SCAN+rVV10": 0.89, "rev-vdW-DF2": 0.76, "RPBE": 0.64}, "agreement": "The slab's 2 methods with dispersion span 0.13 eV, or 15% of r²SCAN+rVV10's value.", "zero_point_term_to_add_eV": {"r²SCAN+rVV10": 0.0}}, {"quantity": "reverse barrier", "definition": "The energy of the saddle less that of the path's end.", "eV": {"r²SCAN+rVV10": 0.13, "rev-vdW-DF2": 0.16, "RPBE": 0.27}, "agreement": "The slab's 2 methods with dispersion span 0.03 eV, or 23% of r²SCAN+rVV10's value.", "zero_point_term_to_add_eV": {"r²SCAN+rVV10": -0.01}}, {"quantity": "largest rise", "definition": "Each method's own largest rise from one state to a later one, between the reactants and the products, among the states that it calculated. In r²SCAN+rVV10 it's from the surface before the step to the products apart.", "eV": {"r²SCAN+rVV10": 3.83, "rev-vdW-DF2": 3.18, "RPBE": 1.93}, "agreement": "The slab's 2 methods with dispersion span 0.65 eV, or 17% of r²SCAN+rVV10's value.", "zero_point_term_to_add_eV": {"r²SCAN+rVV10": 0.0}}, {"quantity": "reaction energy", "definition": "The energy of the products apart less that of the surface before the step. It's negative where the step releases energy. The surface after was relaxed from this path's end, and may not be in its lowest form.", "eV": {"r²SCAN+rVV10": 3.83, "rev-vdW-DF2": 3.18, "RPBE": 1.93}, "agreement": "The slab's 2 methods with dispersion agree on the sign, and span 0.65 eV, or 17% of r²SCAN+rVV10's value. RPBE, without dispersion, has the same sign as r²SCAN+rVV10.", "zero_point_term_to_add_eV": {"r²SCAN+rVV10": 0.0}}, {"quantity": "reaction energy before anything leaves", "definition": "The energy of the path's end less that of the surface before the step. The path's end may not be the adsorbed product's lowest form.", "eV": {"r²SCAN+rVV10": 0.76, "rev-vdW-DF2": 0.6, "RPBE": 0.36}, "agreement": "The slab's 2 methods with dispersion agree on the sign, and span 0.16 eV, or 21% of r²SCAN+rVV10's value. RPBE, without dispersion, has the same sign as r²SCAN+rVV10.", "zero_point_term_to_add_eV": {"r²SCAN+rVV10": 0.01}}, {"quantity": "desorption energy of what leaves", "definition": "The energy of the products apart less that of the path's end. It includes the surface's relaxation afterwards, and no barrier to it was searched for. The path's end may not be the adsorbed product's lowest form.", "eV": {"r²SCAN+rVV10": 3.07, "rev-vdW-DF2": 2.58, "RPBE": 1.57}, "agreement": "The slab's 2 methods with dispersion agree on the sign, and span 0.49 eV, or 16% of r²SCAN+rVV10's value. RPBE, without dispersion, has the same sign as r²SCAN+rVV10.", "zero_point_term_to_add_eV": {"r²SCAN+rVV10": -0.02}}], "rate_constants": {"about": "log₁₀ of rates in s⁻¹ over one saddle at one site, by harmonic transition-state theory. Each takes its method's energies, and r²SCAN+rVV10's quantum vibrations of the atoms that the zero-point terms cover, with those under 50 cm⁻¹ raised to that. The spread is that of the methods with dispersion. It isn't the whole error, since tunnelling, other paths, anharmonic motion and the other atoms' entropy are left out. None is given where a barrier is too low for the theory, or from a molecule that the method binds by under 3kT. They haven't been checked against measurements, and aren't rates of growth or etching.", "tables": [{"of": "From the surface before the step over the saddle. The products lie above this saddle, so the whole step can be far slower.", "rates": [{"celsius": 25, "log10_per_second": {"r²SCAN+rVV10": -2.8, "rev-vdW-DF2": -0.7, "RPBE": 1.4}, "spread_in_decades": 2.1}, {"celsius": 250, "log10_per_second": {"r²SCAN+rVV10": 3.7, "rev-vdW-DF2": 4.9, "RPBE": 6.1}, "spread_in_decades": 1.2}, {"celsius": 600, "log10_per_second": {"r²SCAN+rVV10": 7.1, "rev-vdW-DF2": 7.8, "RPBE": 8.6}, "spread_in_decades": 0.7}]}, {"of": "Backwards from the path's end over the saddle.", "rates": [{"celsius": 25, "log10_per_second": {"r²SCAN+rVV10": 10.1, "rev-vdW-DF2": 9.5, "RPBE": 7.6}, "spread_in_decades": 0.6}, {"celsius": 250, "log10_per_second": {"r²SCAN+rVV10": 11.0, "rev-vdW-DF2": 10.6, "RPBE": 9.6}, "spread_in_decades": 0.4}, {"celsius": 600, "log10_per_second": {"r²SCAN+rVV10": 11.5, "rev-vdW-DF2": 11.3, "RPBE": 10.6}, "spread_in_decades": 0.2}]}]}, "notes": ["A separate search found no form of the adsorbed product that lies more than 0.05 eV below the path's end in r²SCAN+rVV10."], "states": {"about": "All of these are r²SCAN+rVV10's, unless a key names another method. An atom's number is its place in the cell, and a bonded neighbour is any atom within about 1.3 times the sum of the covalent radii, which at a saddle can be a mere contact. Energies count from the surface before the step, with any arriving gas far away. An imaginary wavenumber is from DFT's curvature along a direction that the optimiser's model gave, so its size is a lower limit. Where a molecule has no bound empty level, its LUMO is a state of its box. A d band's centre is taken from 10 eV below the Fermi level to 5 eV above. The dipole is the whole cell's, and is positive where its positive end is on top.", "in_order": [{"state": "the surface before the step", "is": "a minimum", "energy_eV": 0.0, "lengths_Å": {"Au65–F68": 3.34, "Au64–F68": 2.3}, "bonded_neighbours_Å": {"Au64": "F68 2.30, 8 Au at 2.77 to 3.12", "Au65": "F66 1.97, F67 1.97, Au56 2.77, Au52 2.79", "F68": "Au63 2.28, Au64 2.30"}, "bader_charges_e": {"Au64": 0.14, "Au65": 0.68, "F68": -0.65}, "work_function_eV": 5.83, "d_band_centres_from_the_fermi_level_eV": {"Au64": -3.59, "Au65": -3.15}, "dipole_e_Å": -0.36}, {"state": "the path's start", "is": "a minimum", "energy_eV": 0.0, "lengths_Å": {"Au65–F68": 3.33, "Au64–F68": 2.3}}, {"state": "the saddle", "is": "a saddle", "energy_eV": 0.89, "lengths_Å": {"Au65–F68": 2.07, "Au64–F68": 3.86}, "angles_deg": {"Au64–F68–Au65": 107}, "imaginary_wavenumber_per_cm": 76, "bonded_neighbours_Å": {"Au64": "9 Au at 2.79 to 2.97", "Au65": "F66 1.97, F67 1.97, F68 2.07, Au56 2.65, Au52 2.76", "F68": "Au65 2.07"}, "bader_charges_e": {"Au64": 0.01, "Au65": 0.95, "F68": -0.62}, "work_function_eV": 6.35, "dipole_e_Å": -0.7, "other_bonds_since_the_reactants": "Au63–F68 parted"}, {"state": "the path's end", "is": "a minimum", "energy_eV": 0.76, "lengths_Å": {"Au65–F68": 1.98, "Au64–F68": 5.64}, "bonded_neighbours_Å": {"Au64": "9 Au at 2.86 to 2.93", "Au65": "F66 1.96, F67 1.96, F68 1.98, Au56 2.66, Au52 2.80", "F68": "Au65 1.98"}, "bader_charges_e": {"Au64": -0.01, "Au65": 1.04, "F68": -0.56}, "work_function_eV": 6.73, "dipole_e_Å": -0.95, "other_bonds_since_the_reactants": "Au63–F68 parted"}, {"state": "the surface after the step", "is": "a minimum", "bonded_neighbours_Å": {"Au64": "9 Au at 2.90 to 2.92"}, "bader_charges_e": {"Au64": -0.03}, "work_function_eV": 5.26, "dipole_e_Å": -0.01}, {"state": "the leaving gas", "is": "a molecule of AuF₃", "lengths_Å": {"Au65–F68": 1.87}, "bonded_neighbours_Å": {"Au65": "F68 1.87, F67 1.90, F66 1.90", "F68": "Au65 1.87"}, "bader_charges_e": {"Au65": 1.47, "F68": -0.4}, "homo_lumo_gap_eV": {"r²SCAN+rVV10": 1.34}}]}, "structures": {"about": "Positions in Å of the reacting groups and the atoms that hold them, with the vacuum along +z. The minima and saddles are r²SCAN+rVV10's. The slab is periodic in its plane, so two bonded atoms may be printed a cell apart.", "the path's start": "Au51 2.90 1.60 13.06; Au52 1.51 4.30 13.00; Au53 2.88 6.79 13.10; Au56 4.43 4.19 13.06; Au63 -0.01 1.48 13.08; Au64 -1.62 4.30 13.10; Au65 2.94 4.18 15.40; F66 2.96 6.14 15.47; F67 2.93 2.20 15.39; F68 -0.14 3.26 14.52", "the saddle": "Au51 2.89 1.60 13.04; Au52 1.29 4.21 13.01; Au53 2.88 6.77 13.03; Au56 4.51 4.21 13.15; Au63 -0.04 1.66 13.09; Au64 -1.50 4.19 13.14; Au65 2.90 4.19 15.25; F66 2.96 6.17 15.31; F67 2.93 2.22 15.30; F68 1.00 4.20 16.07", "the path's end": "Au51 2.88 1.59 13.07; Au52 1.39 4.22 13.06; Au53 2.87 6.78 13.06; Au56 4.36 4.20 13.09; Au63 -0.03 1.68 13.09; Au64 -1.47 4.19 13.11; Au65 2.98 4.21 15.37; F66 3.02 6.17 15.39; F67 2.96 2.25 15.38; F68 2.36 4.22 17.25"}, "run_times": ["search for an adatom's site with the learned potential PET-MAD and D3(BJ), 2 runs (68 atoms): 399 to 579 s each on 16 vCPUs (AMD EPYC).", "r²SCAN+rVV10 relaxation, with the learned potential PET-MAD choosing the steps, 6 runs (64 to 68 atoms): 207 to 1,035 s each on 16 vCPUs (AMD EPYC, Intel Xeon).", "r²SCAN+rVV10 single point, with a search for lower electronic states, 9 runs (64 to 68 atoms): 835 to 1,841 s each on 16 vCPUs (AMD EPYC, Intel Xeon).", "r²SCAN+rVV10 relaxations of a molecule in the DFT code, from several shapes and spins (4 atoms): 3,473 s on 8 vCPUs (Intel Xeon).", "search for the step's paths with the learned potential PET-MAD and D3(BJ) (68 atoms): 647 s on 16 vCPUs (AMD EPYC).", "starts for a second search with the learned potential PET-MAD and D3(BJ) (68 atoms): 204 s on 8 vCPUs (AMD EPYC).", "searches for saddles and their ends with a learned potential, and not DFT, 6 runs (68 atoms): 9 to 71 s each on one shared H100.", "single points on a second search's paths with the learned potential PET-MAD and D3(BJ) (68 atoms): 56 s on 4 vCPUs (AMD EPYC).", "r²SCAN+rVV10 search for saddles and their ends in the DFT code, with the learned potential PET-MAD choosing the steps (68 atoms): 3,933 s on 16 vCPUs (Intel Xeon).", "r²SCAN+rVV10 relaxation of a molecule in the DFT code, with the learned potential PET-MAD choosing the steps, 2 runs (4 atoms): 51 to 53 s each on 8 vCPUs (Intel Xeon).", "r²SCAN+rVV10 single point of a molecule in the DFT code, with a search for lower electronic states, 2 runs (4 atoms): 42 to 92 s each on 8 vCPUs (Intel Xeon).", "rev-vdW-DF2 single point of a molecule in the DFT code, with a search for lower electronic states (4 atoms): 44 s on 8 vCPUs (Intel Xeon).", "RPBE single point of a molecule in the DFT code, with a search for lower electronic states (4 atoms): 32 s on 8 vCPUs (Intel Xeon).", "rev-vdW-DF2 single point, with a search for lower electronic states, 2 runs (68 atoms): 501 to 872 s each on 16 vCPUs (AMD EPYC, Intel Xeon).", "RPBE single point, with a search for lower electronic states, 2 runs (68 atoms): 496 to 577 s each on 16 vCPUs (AMD EPYC, Intel Xeon).", "rev-vdW-DF2 single points on 3 structures in the DFT code, with a search for lower electronic states (68 atoms): 1,675 s on 16 vCPUs (AMD EPYC).", "RPBE single points on 3 structures in the DFT code, with a search for lower electronic states (68 atoms): 2,334 s on 16 vCPUs (Intel Xeon).", "r²SCAN+rVV10 force constants by finite differences in the DFT code, 4 runs (64 to 68 atoms): 1,300 to 5,549 s each on 16 vCPUs (AMD EPYC, Intel Xeon).", "r²SCAN+rVV10 force constants by finite differences in the DFT code (4 atoms): 202 s on 8 vCPUs (Intel Xeon).", "search for paths from an adatom's other sides with the learned potential PET-MAD and D3(BJ) (68 atoms): 1,039 s on 16 vCPUs (AMD EPYC).", "relaxations with a learned potential, and not DFT (68 atoms): 1 s on one shared H100."]}